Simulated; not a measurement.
{"formula": "C4H14MgN2O10P2", "space_group": "P2_1", "property": "orbital make-up of the electronic states", "method": {"name": "r²SCAN+rVV10, with Löwdin's projections of the states", "program": "our DFT code", "known_error": "In our tests on 61 crystals, our DFT code and VASP agreed within 0.05 eV on a centre and 1 point on a share nine times in ten, but another choice of orbitals often changes a share by 10 to 60% of itself, and typically moves a centre by 0.1 eV, or by 0.3 for an early metal's d and 0.7 for a metal's p."}, "notes": ["Our DFT code projects the states on free atoms' orbitals, made orthogonal by Löwdin's method, and our own script averages over energy, so counts and shares are approximate.", "A shell's centre is the mean energy of the middle 80% of its filled states, over all its element's atoms, and its marks are the means around their 10% and 90% points. Its count includes its share of the bonds, so a formally empty shell has one too.", "What a shell has below the lowest energy that is counted, as in the 2s bands of N, O and F, is left out, so its count can be short.", "Energies are from the valence-band top, and states are counted down to −12 eV. A shell may have gaps between its marks, so its centre is a mean and needn't be a level. Weight in a distant band can pull a mark far out, and the centre too.", "The shares of the highest filled and the lowest empty state are means over any states that are degenerate with them. Those within 0.3 eV can differ, since a flatter band nearby can outweigh that state.", "The rest of the states lies in shells that aren't named, such as most elements' outer s, or in no orbital, as between the atoms. Most metals' empty p shells aren't projected on, so their neighbours' counts and shares take in part of that weight.", "The remaining notes are on the crystal's structure and ground state.", "The gap in r²SCAN+rVV10 is typically 20 to 30% too narrow, by our tests."], "values": {"filled_shells": {"N 2p": {"electrons_per_atom": 3.9, "centre_eV": -6.99, "lower_mark_eV": -9.0, "upper_mark_eV": -4.0}, "H 1s": {"electrons_per_atom": 0.6, "centre_eV": -5.72, "lower_mark_eV": -9.4, "upper_mark_eV": -1.5}, "C 2p": {"electrons_per_atom": 2.4, "centre_eV": -5.3, "lower_mark_eV": -9.5, "upper_mark_eV": -2.6}, "P 3p": {"electrons_per_atom": 1.5, "centre_eV": -5.25, "lower_mark_eV": -7.8, "upper_mark_eV": -2.7}, "O 2p": {"electrons_per_atom": 5.0, "centre_eV": -2.77, "lower_mark_eV": -6.9, "upper_mark_eV": -0.5}}, "shares_within_0.3_eV_of_the_valence_band_top_percent": {"O 2p": 87, "C 2p": 5, "H 1s": 1, "N 2p": 1, "the rest": 5}, "shares_within_0.3_eV_of_the_conduction_band_bottom_percent": {"O 2p": 46, "C 2p": 46, "H 1s": 1, "P 3p": 1, "the rest": 6}, "shares_of_the_highest_filled_state_percent": {"O 2p": 81, "C 2p": 9, "N 2p": 2, "H 1s": 1, "the rest": 7}, "shares_of_the_lowest_empty_state_percent": {"O 2p": 45, "C 2p": 45, "H 1s": 1, "P 3p": 1, "the rest": 8}}, "structure": {"cell": {"a": 7.194, "b": 9.052, "c": 8.664, "beta": 94.61}, "sites": [["N", "2a", 0.0123, 0, 0.322], ["N", "2a", 0.4764, 0.8274, 0.2727], ["H", "2a", 0.0597, 0.4339, 0.7606], ["H", "2a", 0.0412, 0.102, 0.2745], ["H", "2a", 0.0731, 0.5132, 0.59], ["H", "2a", 0.1115, 0.151, 0.6082], ["H", "2a", 0.1541, 0.8182, 0.424], ["H", "2a", 0.1898, 0.7946, 0.8781], ["H", "2a", 0.219, 0.8448, 0.1445], ["H", "2a", 0.2638, 0.9906, 0.4647], ["H", "2a", 0.3038, 0.061, 0.8844], ["H", "2a", 0.3335, 0.0142, 0.1869], ["H", "2a", 0.3808, 0.6736, 0.611], ["H", "2a", 0.4495, 0.719, 0.3013], ["H", "2a", 0.438, 0.3808, 0.6435], ["H", "2a", 0.4581, 0.3224, 0.8287], ["Mg", "2a", 0.2461, 0.4215, 0.0491], ["C", "2a", 0.1893, 0.9245, 0.3749], ["C", "2a", 0.2129, 0.3278, 0.3639], ["C", "2a", 0.2994, 0.9071, 0.2345], ["C", "2a", 0.3149, 0.4785, 0.3722], ["P", "2a", 0.1225, 0.118, 0.8589], ["P", "2a", 0.361, 0.7259, 0.8582], ["O", "2a", 0.0035, 0.5368, 0.0415], ["O", "2a", 0.0609, 0.0809, 0.6825], ["O", "2a", 0.1359, 0.2843, 0.8772], ["O", "2a", 0.1635, 0.2795, 0.2308], ["O", "2a", 0.1872, 0.2685, 0.4907], ["O", "2a", 0.3398, 0.5625, 0.8845], ["O", "2a", 0.3541, 0.5306, 0.5053], ["O", "2a", 0.3493, 0.5378, 0.2471], ["O", "2a", 0.3951, 0.7591, 0.6828], ["O", "2a", 0.4893, 0.3051, 0.0424]], "relaxed_in": "r²SCAN+rVV10", "starting_structure": "a measured one from the Crystallography Open Database"}, "ground_state": {"method": "r²SCAN+rVV10", "program": "our DFT code", "energy_above_hull_meV_per_atom": 142, "magnetic_order": "none"}, "run_times": {"this_property": ["Our DFT code, r²SCAN+rVV10 single point with density of states (66 atoms, 36 k-points, 336-point k-mesh for the density of states): 3.7 min on 16 vCPUs (AMD EPYC)."]}}